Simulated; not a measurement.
{"film": "amorphous Ga₂O₃", "defect": "one or two trapped holes", "method": "Plane-wave PAW DFT in our DFT code, at the one k-point (¼, ¼, ¼) and at the film's own fixed lattice. r²SCAN found the structures, with the middle of a smooth cutoff at 330 eV in the searches and then at 540 eV. HSE06, DD-PBE0 and HISS are single points at those structures, at 510 eV. DD-PBE0 has 1/ε∞ = 0.307 of exact exchange, by the film's calculated ε∞, and HISS is a double range-separated hybrid. An even number of electrons was relaxed without spin, and then tested for a lower magnetic state in r²SCAN, but not in the hybrids. \"HSE06, relaxed\" is no single point, but has each structure converged again in HSE06. At each charge DFT relaxed starting structures about the site. Where a first round of those gave a form of the wanted sort, with an even number of electrons, a learned potential proposed more. The lowest form of that sort was taken, which needn't be the lowest in the cell. Where hops were searched, it then settled, step by step, into any lower minimum that it reaches with its charge kept, either over less than 0.2 eV or, if that minimum is no hop away, by a way no higher than its lowest hop. The film wasn't annealed about it. No atom comes or goes, and charge 0 is the perfect film. At +2 two O are bonded, as a peroxide. The first starts lay within about 3.5 Å of the chosen O, and were followed wherever they relaxed to. At +1 one hole is trapped, within 4.2 Å of the chosen O, and may lie on other atoms. A single hole counts as trapped if two atoms have at least 0.45 of its spin in r²SCAN, by Hirshfeld's moments. r²SCAN tends to spread a hole, and to distort the film too little about it. It may find none where a hybrid would, and the hybrids' single points may bind one too weakly. That, or a missed form, would make the correlation energy U too low. So a hole was also relaxed in HSE06 directly, with the metals pushed back from one O near the defect, and the spin set there. It began from r²SCAN's lowest minimum, or from the form with no hole, and r²SCAN's starts may include its result. In \"HSE06, relaxed\", levels and comparisons between sites take the lower of the two forms, unless that hole went over 4.2 Å away. Where it's over 0.1 eV the lower, those comparisons leave out the other methods' values that involve this charge, as a film's means always do. They leave out those values in every method where HSE06's hole didn't stay at the defect, and r²SCAN's lies over 0.2 eV above one that spread or went elsewhere. A formation energy has the Fermi level at the same method's conduction edge and has Kumagai and Oba's correction for a charge's images. A level (q/q′) is the Fermi level at which those charges' lowest forms tie. Unless they say otherwise, levels are counted from the same method's conduction edge in the perfect cell, with its atoms at rest, so a positive one is in the band. The valence edge is that cell's highest filled level, and a level under it means that the holes would rather be in the band. Two charges' forms may lie at different places, and what is calculated from both then includes the energy of that move. A site that has no such form, as one that traps nothing, has no value. Two sites that lead to one form count once. Each quantity is over the sites that have it in all the methods shown, if there are at least four, and a method that lacks over a fifth of its sites isn't shown. Any groups are by the metals about the defect's anion, or for a level or a filling about the O that was taken out.", "film's_making": "The film is modelled by 8 cubic, periodic and stoichiometric cells of 180 atoms, with no surface and no hydrogen of their own. A learned potential cooled each from a melt, at 10 K/ps from 1,900 to 700 K, at no pressure. r²SCAN relaxed the cells to zero pressure, though a cube keeps a shear stress of about 1 GPa, and aged them: it put a vacancy (neutral, and +2) or a proton at each O, or a hydride beside each metal atom, relaxed, undid that and relaxed again, and kept any form that was over 0.04 eV lower with no O–O or metal–metal bond. A wider search can still find lower ones. A sputtered or ALD film isn't made so, and its structure may differ.", "known_errors": {"levels": "At 30 sites of ten such defects in three compositions, r²SCAN's search was repeated with up to twice the starts and other random shakes. Of their 55 forms, 51 kept their energy within 0.05 eV. The other four differed by 0.3 to 0.5 eV (20 to 35% of r²SCAN's mean gap), two each way, so a search can miss a lower form. In cells four times as large, relaxed again in r²SCAN at the lower cutoff and with no new search, 55 formation energies moved by 0.13 eV, and 39 levels by 0.12 (root mean squares; both about 9% of that gap). Those of charged added O, of two holes and of two trapped electrons moved by up to 0.5. One lone hole spread further there. At the same structures, 16 r²SCAN levels differed in VASP by 0.04 eV, and 47 formation energies by 0.08 (root mean squares; 3 and 6% of that gap). From each method's conduction edge, 27 two-electron levels of added O, and of N, F or Cl in an O's place, lay on average 0.60 eV higher in r²SCAN than in the RPA with G₀W₀'s edge, and 0.42 higher in HSE06 (20 and 14% of G₀W₀'s gap). DD-PBE0's and HISS's differed from the RPA's by 2 and 4% of it (root mean squares)."}, "lab_check": {"levels": "No energy or level of this defect in an amorphous film was compared with a measurement, so those and their trends with composition are unchecked. We found no sound measured energy of a peroxide of In, Ga or Zn. In crystals, the enthalpies of making Li₂O₂, SrO₂ and BaO₂ from their metals' oxides and O₂ were compared with measured ones, at 298 K and with r²SCAN's harmonic modes. HSE06's were too high by 0.29 eV for each added O (a root mean square; 49% of their size), which misses our bar of 0.2 eV, DD-PBE0's by 49%, HISS's by 41% and r²SCAN's by 27%. HSE06's changes between metals were off by 17% of the measured changes, within our bar of 50%. In crystalline β-Ga₂O₃ a spin resonance is put down to a hole that traps itself on one O, though that is disputed. r²SCAN's search found none there, which is a miss. HSE06's direct relaxation was added after that, and so doesn't count, but traps one, with its level 0.14 eV (3% of the gap) over the valence edge. HSE06's gap of amorphous InGaZnO₄ is 21% under measured ones, and DD-PBE0's and HISS's are 8 to 9% over."}, "density_g/cm³": 5.26, "sites": "8 in 8 cells, each an O that was chosen for having the largest share of its cell's highest filled level in r²SCAN", "of_which_are_in_a_lower_form_of_their_cell,_to_which_the_defect_led,_and_needn't_be_typical": 1, "mean_gap_eV": {"r²SCAN": 2.38, "HSE06": 3.54, "DD-PBE0": 4.83, "HISS": 4.59, "HSE06, relaxed": 3.56}, "sites_with_a_form_from_r²SCAN's_search,_by_charge": {"+2": 8, "+1": 8}, "the level (+2/0) from the conduction edge, in eV": {"sites": 8, "mean": {"r²SCAN": -2.19, "HSE06": -2.42, "DD-PBE0": -2.97, "HISS": -2.89, "HSE06, relaxed": -2.44}, "standard_deviation": {"r²SCAN": 0.21, "HSE06": 0.21, "DD-PBE0": 0.22, "HISS": 0.23, "HSE06, relaxed": 0.21}, "least": {"r²SCAN": -2.44, "HSE06": -2.67, "DD-PBE0": -3.24, "HISS": -3.18, "HSE06, relaxed": -2.68}, "most": {"r²SCAN": -1.98, "HSE06": -2.2, "DD-PBE0": -2.74, "HISS": -2.64, "HSE06, relaxed": -2.21}}, "the level (+2/+1) from the conduction edge, in eV": {"sites": 8, "mean": {"HSE06, relaxed": -2.1}, "standard_deviation": {"HSE06, relaxed": 0.33}, "least": {"HSE06, relaxed": -2.54}, "most": {"HSE06, relaxed": -1.62}}, "the level (+1/0) from the conduction edge, in eV": {"sites": 8, "mean": {"HSE06, relaxed": -2.79}, "standard_deviation": {"HSE06, relaxed": 0.24}, "least": {"HSE06, relaxed": -3.12}, "most": {"HSE06, relaxed": -2.43}}, "the level (+2/0) over the valence edge, in eV": {"sites": 8, "mean": {"r²SCAN": 0.19, "HSE06": 1.11, "DD-PBE0": 1.86, "HISS": 1.7, "HSE06, relaxed": 1.12}, "standard_deviation": {"r²SCAN": 0.13, "HSE06": 0.14, "DD-PBE0": 0.14, "HISS": 0.16, "HSE06, relaxed": 0.14}, "least": {"r²SCAN": 0.06, "HSE06": 1.0, "DD-PBE0": 1.73, "HISS": 1.54, "HSE06, relaxed": 1.01}, "most": {"r²SCAN": 0.41, "HSE06": 1.34, "DD-PBE0": 2.09, "HISS": 1.94, "HSE06, relaxed": 1.36}}, "the level (+2/+1) over the valence edge, in eV": {"sites": 8, "mean": {"HSE06, relaxed": 1.47}, "standard_deviation": {"HSE06, relaxed": 0.29}, "least": {"HSE06, relaxed": 1.09}, "most": {"HSE06, relaxed": 2.0}}, "the level (+1/0) over the valence edge, in eV": {"sites": 8, "mean": {"HSE06, relaxed": 0.78}, "standard_deviation": {"HSE06, relaxed": 0.17}, "least": {"HSE06, relaxed": 0.54}, "most": {"HSE06, relaxed": 1.03}}, "the correlation energy U, which is the second electron's level less the first's, in eV": {"sites": 8, "mean": {"HSE06, relaxed": -0.69}, "standard_deviation": {"HSE06, relaxed": 0.39}, "least": {"HSE06, relaxed": -1.28}, "most": {"HSE06, relaxed": -0.13}}, "the formation energy at charge +2, in eV": {"sites": 8, "mean": {"r²SCAN": 4.38, "HSE06": 4.85, "DD-PBE0": 5.95, "HISS": 5.78, "HSE06, relaxed": 4.89}, "standard_deviation": {"r²SCAN": 0.42, "HSE06": 0.43, "DD-PBE0": 0.44, "HISS": 0.47, "HSE06, relaxed": 0.42}, "least": {"r²SCAN": 3.96, "HSE06": 4.39, "DD-PBE0": 5.48, "HISS": 5.27, "HSE06, relaxed": 4.43}, "most": {"r²SCAN": 4.88, "HSE06": 5.34, "DD-PBE0": 6.48, "HISS": 6.36, "HSE06, relaxed": 5.37}}, "the formation energy at charge +1, in eV": {"sites": 8, "mean": {"HSE06, relaxed": 2.79}, "standard_deviation": {"HSE06, relaxed": 0.24}, "least": {"HSE06, relaxed": 2.43}, "most": {"HSE06, relaxed": 3.12}}}